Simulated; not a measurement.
{"formula": "Mg2NF", "space_group": "I4_1/amd", "property": "point defect", "of": {"defect": "O on F's site"}, "method": {"name": "r²SCAN supercell at one k-point, searched from several starting structures in PBEsol, relaxed in VASP, given its energies by single points in our DFT code, corrected for its size, and set against HSE06's band edges", "program": "VASP 6.6.1 for the supercells' structures, with our DFT code for their energies, our DFT code for the band edges and the permittivity, and pydefect 0.10.1 for the correction", "known_error": "Twenty-four acceptors' levels were 0.26 eV from measured ones on average, and mostly too deep, and localised holes were up to 0.8 eV too deep; formation energies were 0.5 eV off for Schottky and Frenkel pairs, nearly all in halides, and a like calculation of neutral oxygen vacancies was 0.8 eV off. All those tests but the oxygen vacancies' had VASP's energies for the supercells, and not our DFT code's. The cells weren't relaxed again in our DFT code, which would usually change the energies only slightly. A capture's relaxation and emission peak are more sensitive to that."}, "notes": ["Charges from +1 to −1 were calculated, in a supercell of 72 atoms whose images lie 10.1 Å apart. There, at one mean-value k-point, away from Γ, VASP relaxed nine defect structures with PBEsol, and then, with r²SCAN, the best at each charge that the defect held. A relaxation stops, often at its first step in the second functional, once it is predicted to gain under 4 meV more in the first or 8 meV in the second, and that gain is counted. One that runs out of steps may have up to 50 meV left. The size correction (after Kumagai and Oba) uses a static permittivity of 9.0 to 12.5 by axis.", "The remaining notes are on the crystal's structure and ground state.", "The gap in r²SCAN is typically 20 to 30% too narrow, by our tests."], "caution": "Some of these results are doubtful; see the notes after them.", "values": {"host_band_gap_eV": 3.6, "stable_charges": [0, -1], "further_charges_may_be_stable": true, "transition_levels": [{"charges": "0/-1", "above_valence_band_eV": 1.02, "below_conduction_band_eV": 2.58, "kind": "hole localised at the defect"}], "formation_energy_with_fermi_level_at_valence_band_top_eV": {"0": 1.83, "-1": 2.86}, "formation_energy_with_fermi_level_in_mid_gap_eV": 1.06, "growth_for_these_energies": {"favours_the_defect": "most", "chemical_potentials_from_elements_at_0_K_eV": {"O": -5.1, "F": -5.37}, "in_equilibrium_with": ["N₂ gas at 1000 K and 1 bar", "solid Mg₃NF₃ from the Materials Project", "solid MgO from the Materials Project"]}, "unpaired_electrons": {"0": 1, "-1": 0}, "capture_of_a_carrier": {"charge_before": 0, "captures": "electron", "zero_phonon_line_eV": 2.58, "relaxation_energy_eV": 0.99, "mean_phonon_energy_meV": 58, "huang_rhys_factor": 17.0, "classical_barrier_to_nonradiative_capture_eV": 0.64, "emission_peak_if_radiative_eV": 1.59, "emission_width_at_300_K_eV": 0.63}}, "structure": {"origin_choice": 2, "cell": {"a": 4.173, "c": 10.054}, "sites": [["Mg", "8e", 0, 0.25, 0.0874], ["N", "4a", 0, 0.75, 0.125], ["F", "4b", 0, 0.25, 0.375]], "relaxed_in": "r²SCAN", "starting_structure": "a calculated one from the Materials Project"}, "ground_state": {"method": "r²SCAN", "program": "our DFT code", "energy_above_hull_meV_per_atom": 4, "magnetic_order": "none"}, "notes_on_the_results": {"notes": ["Aligned by the mean electrostatic potential, HSE06's valence-band top lies 0.63 eV below r²SCAN's, and its conduction-band bottom 0.07 eV above r²SCAN's, whose gap is 2.90 eV with the supercell's settings. Unless it is said below, a deep level stays put while those edges move, so its depth changes by that edge's shift.", "The formation energies and levels are from single points in our DFT code with r²SCAN, at the same k-point, on the structures that VASP relaxed: the perfect cell's and the defect's at a charge of −1, and also as the trapped hole distorts it. The elements' energies are our DFT code's too, as the chemical potentials are. The structures, the spins, the orbitals that decide which states count and the relaxation that follows a capture are VASP's. So are r²SCAN's own gap and band edges above, and the energy by which the perfect crystal traps a carrier, which therefore compares only roughly with the energies here.", "At the level (0/−1) the hole is localised on a single N (one with 6 Mg neighbours). Its energy is taken from the orbital that it empties, in the distorted cell with that orbital filled, since r²SCAN would spread it out, and moves with the valence-band top from r²SCAN to HSE06. It isn't known whether the defect can turn positive, since no starting structure put a second hole into the first one's distortion.", "At a charge of −1, it has 5 Mg at 2.01 to 2.31 Å, where F had 4 Mg at 2.12 Å, and lies 0.3 Å off the site. At a charge of 0 the defect has the localised hole. 62% of its orbital is on one N, with 19% in all on three more N nearby. The first N's 6 bonds to Mg, of 2.09 to 2.41 Å, lengthen by between 0.03 and 0.32 Å.", "These energies put the crystal 4 meV per atom above its competing phases of other formulas, which is within the functional's error, so it is taken as level with them, which narrows the chemical potentials' range or fixes them.", "At a charge of 0 the defect can capture an electron from the conduction-band bottom, which frees 2.58 eV. The atoms then move, by 1.8 amu^½ Å in mass-weighted distance, and give 0.99 eV to phonons, so the emission peaks at 1.59 eV. Of that relaxation, 0.41 eV is the correction for the cell's size, mostly for the ions' polarisation beyond it. The motion and its forces are only those within the cell. By the forces that set off that motion, the phonons' mean energy is 58 meV, and so the Huang–Rhys factor is 17. That makes the band 0.56 eV wide at half its height in the cold, and 0.63 eV at 300 K. The two states' parabolas cross 0.64 eV up, which is the classical barrier to capture without light. Any error in HSE06's gap passes into these energies. Stiff modes rule the phonons' mean energy, so the Huang–Rhys factor is a lower bound. In our tests in GaN, this method's emission peaks were 0.15 to 0.9 eV too low.", "By this method a hole also traps itself in the perfect crystal, by 0.33 eV, so no more than the rest of its depth binds it to the defect.", "F₂, N₂ and O₂ are taken as no richer than at 1000 K and 1 bar, and all else is at 0 K. With the Fermi level less than 0.74 eV below the conduction-band bottom its energy is below zero, so it would form until it had pushed the Fermi level back.", "Only the nearest neighbours are listed, so longer bonds may be left out. HSE06 often makes so wide a gap too narrow, by a few tenths of an eV or, in the widest, by over 2 eV, so levels may lie further from one edge or both than is given, and one just inside the true gap may be missed. The edges' error also passes into the formation energies of charged states, and of those with a shallow or localised carrier."]}, "run_times": {"this_property": ["Our DFT code, r²SCAN single point, 4 runs: from 5 s (8 atoms, 128 k-points) to 29 s (72 atoms, 1 k-point, charged cell) on 4 vCPUs, summing to 86 s.", "Our DFT code, HSE06 single point with band energies (8 atoms, 147 k-points, bands at 2 k-points): 20 s on 16 vCPUs (AMD EPYC).", "Our DFT code, r²SCAN single point with band energies, 2 runs (8 atoms, 243 k-points): 4 s (bands at 4 k-points) and 11 s (bands at 19 k-points) on 4 vCPUs.", "Our DFT code, r²SCAN DFPT Γ-point phonons, permittivity and Born charges with their ground state (8 atoms, 200 k-points, further k-points of its own for the field's response): 12 s on 16 vCPUs (AMD EPYC).", "pydefect, finite-size charge corrections, 20 runs: 2 to 5 s each on 4 vCPUs, summing to 60 s.", "Its runs, timed or not, include those on the perfect crystal, and any on an element, but not those behind its hull of competing phases."]}}